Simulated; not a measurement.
{"step": "Al(C2H5)(MeCp)* → Al(MeCp)* + C2H5*", "abbreviations": {"MeCp": "methylcyclopentadienyl, C6H7"}, "face": "Al₃Sc(111)", "about": "Part of a network of reactions for the thermal atomic layer deposition of Al3Sc on itself. The slab was cut from the crystal at rev-vdW-DF2's lattice (a = 4.094 Å), and is 7.3 Å thick, with its lowest 50% of atoms held and Al and Sc outermost. In rev-vdW-DF2 it had the lowest surface energy of 9 endings of 5 low-index faces that aren't polar, each in its smallest cell, at chemical potentials midway between those of the film's equilibria with its two neighbouring solids. In rev-vdW-DF2's tests of this slab with Cl, CO and an adatom, a finer k-mesh than the energies' moved an energy of adsorption by up to 0.03 eV (2.3%), a wider cell (where the site was the same) by 0.04 eV (2.8%), and more held layers by 0.11 eV (7.6%), where the percentages are of those energies' mean size.", "method": "Plane-wave PAW DFT in our DFT code. rev-vdW-DF2 made the structures and vibrations, from starts that learned potentials proposed, and r²SCAN+rVV10, optB88-vdW and RPBE are single points on those structures. optB88-vdW is close kin to rev-vdW-DF2, so their agreement shows little, and RPBE has no dispersion, so it binds large fragments too weakly. A star marks what is adsorbed. Each fragment is alone in its cell on a clean face, where a film that grows is crowded and rough. Energies are electronic, with no zero-point energy unless they say so. The slab is Al48Sc16, with its lowest 32 atoms held, in a cell of 1.16 nm² by 25 Å, with a dipole correction. Its k-mesh is 2×2 shifted for structures and 3×3 shifted for energies, which are extrapolated from a Gaussian smearing of 0.2 eV. Each energy had a search for lower electronic states. rev-vdW-DF2's also tested for a magnet, and the other methods have spin only where it found one. Wavenumbers are with the slab held still, so by the reduced mass the stretch of a bond to one of its atoms is too low, by up to about half where that atom is much the lighter. Reactants and products are each at their lowest found, and apart, from runs that aren't among those timed here. Atoms count as bonded within 1.22 times the sum of their covalent radii plus 0.1 Å, and hollows of different stacking aren't told apart.", "search": "The learned potential PET-MAD began 18 scans and 40 guesses with the bonds half made, and refined the lowest, which it also tried at 24 other places. Another learned potential climbed from 32 copies of the lowest tops. DFT tried 4 of the lowest paths, and a lower one may exist. Moves between sites and conformers are taken to be faster than the step. One calculator jumped between all these structures, which is the likely cause of any warning on its trajectory's energy.", "known_errors": ["Against 15 barriers of small molecules on Ru, Rh, Ir and NiAl, derived from measurements (three are those of functionals that match molecular beams, one of them RPBE), the mean absolute error was 0.41 eV (46% of the mean size) in rev-vdW-DF2, 0.50 (55%) in r²SCAN+rVV10, 0.35 (39%) in optB88-vdW and 0.16 (18%) in RPBE. On average rev-vdW-DF2 put the 7 from the gas 0.56 eV (77%) too low, the 5 splittings on the surface 0.29 eV (31%) too low and the 3 recombinations 0.28 eV (22%) too high. In rev-vdW-DF2, 29 differences between them of over 0.2 eV (0.87 on average) were 58% off, and 86% had the right sign. So rev-vdW-DF2 missed our pass mark (0.2 eV and 25%, with differences under 50% off and 85% right in sign). RPBE met it. Trends between faces are barely tested. No measured case had a halogen, a precursor or a large ligand, or was on Mo or a silicide.", "In all 26 whole reactions that were checked against tabulated enthalpies (of metal halides, carbonyls and RuO₄), all four methods put the way from the gaseous precursor to the film too far uphill, by a mean 1.6 to 1.9 eV a molecule (47% to 57% of the mean size). Their spread doesn't show this error, and how it's shared among the steps is unknown.", "A random 162 steps were searched again on PET-MAD alone, about three times as hard and from another seed. In rev-vdW-DF2 its top was over 0.1 eV lower (about 14% of a typical barrier) in 24, and that much higher in 11. Only 10 of the lower ones were converged saddles that lead to the products, and those were at most 0.5 eV lower.", "As a test of the program alone, VASP made r²SCAN+rVV10 single points on the same structures for 1099 steps of smaller fragments without spin. Its barriers differed from our DFT code's by a mean 0.004 eV (0.6% of their mean size), and by at most 0.03."], "outcome": "The top is a saddle that was converged on DFT's forces, with a negative curvature along its mode. DFT relaxations from its two sides gave the structures before and after it. Those could stop at 0.05 eV/Å, so either may be a shelf and no true minimum.", "top_above_the_reactants_eV": {"rev-vdW-DF2": 0.6, "r²SCAN+rVV10": 0.55, "optB88-vdW": 0.66, "RPBE": 0.56, "range": "0.11 eV, 19% of their mean size (0.11 eV without RPBE)"}, "reaction_energy_eV": {"rev-vdW-DF2": -0.14, "r²SCAN+rVV10": -0.35, "optB88-vdW": -0.03, "RPBE": -0.41, "range": "0.38 eV, 163% of their mean size (0.32 eV without RPBE)", "signs": "too near zero to tell"}, "rates": {"about": "By transition-state theory, at kT/h over the highest in free energy of the top and the two sides, with no tunnelling, diffusion or count of equivalent paths. Where two fragments meet, a constant is per site, and is to be multiplied by both coverages. The adsorbate's atoms vibrate harmonically on a rigid slab, with imaginary modes and those under 50 cm⁻¹ raised to that, which understates the entropy of what is loosely bound.", "°C": [200, 300, 400], "forward": {"rev-vdW-DF2_zero_point_change_to_the_top_eV": 0.0, "rev-vdW-DF2_prefactor_over_the_top_at_300_°C_per_s": "1.8e+12", "log10_rate_constant_per_s": {"rev-vdW-DF2": [5.9, 7.0, 7.8], "r²SCAN+rVV10": [6.4, 7.5, 8.2], "optB88-vdW": [5.2, 6.4, 7.3], "RPBE": [6.2, 7.3, 8.1], "range": [1.2, 1.1, 0.9], "range_without_RPBE": [1.2, 1.1, 0.9]}}, "backward": {"rev-vdW-DF2_zero_point_change_to_the_top_eV": -0.02, "rev-vdW-DF2_prefactor_over_the_top_at_300_°C_per_s": "1.9e+12", "log10_rate_constant_per_s": {"rev-vdW-DF2": [4.7, 6.0, 7.0], "r²SCAN+rVV10": [3.0, 4.6, 5.8], "optB88-vdW": [5.1, 6.4, 7.3], "RPBE": [2.2, 4.0, 5.2], "range": [2.9, 2.4, 2.1], "range_without_RPBE": [2.1, 1.8, 1.5]}}}, "in_rev-vdW-DF2": {"apart": {"Al(C2H5)(MeCp)*": "Al to 2 Al and 1 Sc; C to 1 Sc", "Al(MeCp)*": "Al to 3 Al", "C2H5*": "C to 1 Al and 1 Sc; C to 1 Sc"}, "along_the_path": {"before": {"eV_against_the_top_on_the_structures_mesh": -0.51, "parting_Al1–C2_Å": 2.02, "bonded": "Al to 3 Al; C to 1 Sc"}, "top": {"eV_against_the_top_on_the_structures_mesh": 0.0, "parting_Al1–C2_Å": 2.58, "bonded": "Al to 3 Al and 1 Sc; C to 1 Al"}, "after": {"eV_against_the_top_on_the_structures_mesh": -0.45, "parting_Al1–C2_Å": 4.58, "bonded": "Al to 1 Sc; C to 1 Al and 1 Sc; C to 1 Sc"}}, "at_the_top": {"bonds_to_the_slab_Å": {"Al1–Al(s)": [2.64, 2.68, 3.01], "Al1–Sc(s)": [3.12], "C2–Al(s)": [2.17]}, "own_bonds_Å": {"C2–C5": 1.53, "Al1–C13": 2.5, "C9–C13": 1.49, "Al1–C14": 2.2, "C13–C14": 1.42, "Al1–C16": 2.21, "C14–C16": 1.45, "Al1–C18": 2.48, "C16–C18": 1.41, "C13–C20": 1.42, "C18–C20": 1.42}, "bader_charge_e": -0.8, "bader_charges_e": {"Al1": 0.8, "C2": -0.69, "C5": -0.04, "C9": 0.03, "C13": -0.09, "C14": -0.33, "C16": -0.3, "C18": -0.13, "C20": -0.19}, "work_function_eV": {"clean": 4.43, "with_it": 3.63}, "d_band_centre_of_the_bonded_atoms_when_clean_eV": 1.95, "largest_move_of_a_slab_atom_Å": 0.29, "wavenumbers_cm-1": "141i 47 59 66 87 96 108 124 144 174 179 190 231 261 291 326 333 407 471 567 595 624 765 780 816 841 853 870 924 925 961 975 1006 1012 1029 1063 1120 1170 1211 1215 1329 1333 1360 1366 1385 1390 1422 1433 1442 1471 1474 2787 2883 2897 2927 2928 2944 2978 3006 3049 3116 3126 3145", "structure_Å": "Al1 0.00 0.00 1.94; C2 -0.55 -2.49 2.33; H3 -0.12 -3.51 2.37; H4 0.01 -2.00 3.15; C5 -2.04 -2.55 2.65; H6 -2.52 -3.39 2.09; H7 -2.26 -2.77 3.71; H8 -2.58 -1.61 2.41; C9 2.62 1.83 3.54; H10 3.20 1.01 3.07; H11 2.85 2.75 2.98; H12 2.99 1.95 4.57; C13 1.16 1.54 3.53; C14 0.55 0.36 4.04; H15 1.06 -0.45 4.55; C16 -0.89 0.50 3.90; H17 -1.64 -0.20 4.26; C18 -1.13 1.75 3.29; H19 -2.11 2.14 3.00; C20 0.12 2.37 3.03; H21 0.26 3.36 2.58; Sc(s) 0.03 2.40 -0.05; Al(s) 0.06 -2.48 0.25; Al(s) -1.62 0.01 -0.19; Al(s) 1.68 -0.04 -0.10"}}, "run_times": ["a search for a fragment's poses with the learned potential PET-MAD (85 atoms): 906 s on 16 vCPUs (AMD EPYC).", "a search for a step's saddles with the learned potential PET-MAD (85 atoms): 1,378 s on 16 vCPUs (AMD EPYC).", "rev-vdW-DF2 search for a saddle and its ends in our DFT code, with the learned potential PET-MAD choosing the steps, 2 runs (85 atoms): 255 to 910 s each on 16 vCPUs (AMD EPYC).", "rev-vdW-DF2 relaxation of a slab in our DFT code (64 atoms): 17 s on 16 vCPUs (AMD EPYC).", "rev-vdW-DF2 single point on a slab in our DFT code, with a search for lower electronic states, 3 runs (64 to 85 atoms): 14 to 138 s each on 16 vCPUs (AMD EPYC).", "r²SCAN+rVV10 single point on a slab in our DFT code, with a search for lower electronic states, 2 runs (64 to 85 atoms): 59 to 95 s each on 16 vCPUs (AMD EPYC).", "optB88-vdW single point on a slab in our DFT code, with a search for lower electronic states, 2 runs (64 to 85 atoms): 23 to 55 s each on 16 vCPUs (AMD EPYC).", "RPBE single point on a slab in our DFT code, with a search for lower electronic states, 2 runs (64 to 85 atoms): 12 to 23 s each on 16 vCPUs (AMD EPYC).", "searches for saddles and their ends with a learned potential, and not DFT (85 atoms): 20 s on one shared H100.", "rev-vdW-DF2 force constants of an adsorbate by finite differences in our DFT code, 4 runs (85 atoms): 238 to 442 s each on 16 vCPUs (AMD EPYC)."]}